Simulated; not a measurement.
{"formula": "Sr2Pd6SiB", "space_group": "R-3m", "property": "orbital make-up of the electronic states", "method": {"name": "r²SCAN, with Löwdin's projections of the states", "program": "our DFT code", "known_error": "In our tests on 61 crystals, our DFT code and VASP agreed within 0.05 eV on a centre and 1 point on a share nine times in ten, but another choice of orbitals often changes a share by 10 to 60% of itself, and typically moves a centre by 0.1 eV, or by 0.3 for an early metal's d and 0.7 for a metal's p."}, "notes": ["Our DFT code projects the states on free atoms' orbitals, made orthogonal by Löwdin's method, and our own script averages over energy, so counts and shares are approximate.", "A shell's centre is the mean energy of the middle 80% of its filled states, over all its element's atoms, and its marks are the means around their 10% and 90% points. Its count includes its share of the bonds, so a formally empty shell has one too.", "Energies are from the Fermi level, and states are counted down to −12 eV, or −17 for Si 3p and B 2p. A shell may have gaps between its marks, so its centre is a mean and needn't be a level. Weight in a distant band can pull a mark far out, and the centre too.", "Densities of states are of both spins, and are converged to about 5%, except beside narrow peaks and in dips. Those at the Fermi level are averaged over about 0.1 eV, so beside a steep edge they take in its tail.", "The rest of the states lies in shells that aren't named, such as most elements' outer s, or in no orbital, as between the atoms. Most metals' empty p shells aren't projected on, so their neighbours' counts and shares take in part of that weight.", "The empty d shell of Sr is projected on for the shares, and not for the counts.", "The d shell of Sr is wide enough to take in part of the neighbours' states, so its weight at the Fermi level can be too high."], "values": {"filled_shells": {"Pd 4d": {"electrons_per_atom": 9.4, "centre_eV": -3.21, "lower_mark_eV": -5.0, "upper_mark_eV": -1.8}, "Si 3p": {"electrons_per_atom": 3.1, "centre_eV": -3.34, "lower_mark_eV": -5.8, "upper_mark_eV": -0.6}, "B 2p": {"electrons_per_atom": 2.6, "centre_eV": -4.03, "lower_mark_eV": -6.2, "upper_mark_eV": -0.4}}, "states_at_the_fermi_level_per_eV_per_atom": 0.37, "mean_states_per_eV_per_atom_in_ranges_from_the_fermi_level": {"−1.5 to 0 eV": 0.31, "−0.3 to 0 eV": 0.38, "0 to 0.3 eV": 0.4, "0 to 1.5 eV": 0.36}, "shares_at_the_fermi_level_percent": {"Pd 4d": 31, "B 2p": 17, "Si 3p": 16, "Sr 4d": 13, "the rest": 23}, "states_at_the_fermi_level_per_eV_per_atom_of_its_element": {"Sr 4d": 0.24, "Pd 4d": 0.19, "Si 3p": 0.57, "B 2p": 0.61}}, "structure": {"cell": {"a": 5.916, "c": 17.907}, "sites": [["Sr", "6c", 0, 0, 0.2789], ["Pd", "18h", 0.1559, 0.8441, 0.1058], ["Si", "3a", 0, 0, 0], ["B", "3b", 0, 0, 0.5]], "relaxed_in": "r²SCAN", "starting_structure": "a calculated one from the Alexandria database"}, "ground_state": {"method": "r²SCAN", "program": "our DFT code", "energy_above_hull_meV_per_atom": 26, "magnetic_order": "none"}, "notes_on_the_results": {"notes": ["Within 1.5 eV of the Fermi level the density of states, per eV and atom and averaged over about 0.1 eV, is highest (0.83) at the lower end of that range. Within 1.5 eV of the Fermi level it is lowest (0.17) at −1.10 eV."]}, "run_times": {"this_property": ["Our DFT code, r²SCAN single point with density of states, 2 runs (10 atoms, 7×7×7 k-mesh, 13×13×13 k-mesh for the density of states): 19 to 23 s each on 16 vCPUs (AMD EPYC).", "Of these, the runs added for the analysis of the shells (methods run: r²SCAN) used 5.1 vCPU-minutes.", "Of these, the runs added for the analysis of the Fermi level (methods run: r²SCAN) used 6.1 vCPU-minutes.", "A calculation may also rest on runs that weren't added for it."]}}